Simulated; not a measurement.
{"formula": "Pd3AuAl2", "space_group": "P2_1/m", "property": "electric field gradients and quadrupole couplings", "method": {"name": "r²SCAN", "program": "our DFT code", "known_error": "These runs use's own PAW data, which differ from the ground state's."}, "notes": ["The gradients are for atoms at rest. Vzz is the tensor's principal value of largest size. A coupling is the size of eQVzz/h, for the isotope's tabulated quadrupole moment Q (Stone, IAEA, INDC(NDS)-0833, 2021). A site's number counts its element's sites in the structure's order.", "Spin–orbit coupling is left out, which can move the gradients at and beside Au. In our tests it moved some heavy elements' by next to nothing, and Bi's in Bi₂Se₃ by over half."], "caution": "Some of these results are doubtful; see the notes after them.", "structure": {"cell": {"a": 5.473, "b": 4.11, "c": 7.895, "beta": 90.6}, "sites": [["Pd", "2e", 0.0465, 0.25, 0.2058], ["Pd", "2e", 0.1695, 0.25, 0.5641], ["Pd", "2e", 0.661, 0.25, 0.9361], ["Au", "2e", 0.5476, 0.25, 0.2925], ["Al", "2e", 0.1882, 0.25, 0.8947], ["Al", "2e", 0.7218, 0.25, 0.6156]], "relaxed_in": "r²SCAN", "starting_structure": "a guess, made by putting other elements into another crystal's structure, and relaxing or resizing it with learned potentials"}, "values": {"sites": {"Pd1": {"Vzz_1e21_V_per_m2": -4.22, "asymmetry": 0.94, "isotope": "105Pd", "quadrupole_coupling_size_MHz": 67.4, "highest_NQR_line_MHz": 18.0}, "Pd2": {"Vzz_1e21_V_per_m2": 3.84, "asymmetry": 0.12, "isotope": "105Pd", "quadrupole_coupling_size_MHz": 61.3, "highest_NQR_line_MHz": 18.3}, "Pd3": {"Vzz_1e21_V_per_m2": 2.21, "asymmetry": 0.66, "isotope": "105Pd", "quadrupole_coupling_size_MHz": 35.2, "highest_NQR_line_MHz": 9.86}, "Au": {"Vzz_1e21_V_per_m2": -12.8, "asymmetry": 0.32, "Vzz_axis": "towards a neighbouring Pd", "isotope": "197Au", "quadrupole_coupling_size_MHz": 169, "highest_NQR_line_MHz": 85.7}, "Al1": {"Vzz_1e21_V_per_m2": 1.58, "asymmetry": 0.1, "isotope": "27Al", "quadrupole_coupling_size_MHz": 5.59, "highest_NQR_line_MHz": 1.67}, "Al2": {"Vzz_1e21_V_per_m2": 1.62, "asymmetry": 0.19, "isotope": "27Al", "quadrupole_coupling_size_MHz": 5.75, "highest_NQR_line_MHz": 1.71}}}, "ground_state": {"method": "r²SCAN", "program": "our DFT code", "energy_above_hull_meV_per_atom": 0, "magnetic_order": "none"}, "notes_on_the_results": {"notes": ["By Löwdin's projections in our DFT code, Au's d orbitals hold 9.62 electrons, and dxy + dx²−y² − (dxz + dyz)/2 − dz² is −0.01, with z along the axis of Vzz. These counts move charge from anions to cations, so they compare only between sites with like neighbours, and to about 0.03 electron. A positive imbalance makes Vzz more positive, but uneven p orbitals, which aren't counted, often outweigh it.", "The gradient at Pd1, Pd2 and Pd3 is what is left of large parts that cancel. In our repeats of gradients over 0.3 × 10²¹ V/m² that passed our other checks, our DFT code's and VASP's sizes differed by over a quarter at 3 of 36 sites of Pd.", "The gradient at Au is less sure than the known error says. Those of linear gold(I) were 11 to 38% too small, and those of square-planar gold(III) up to 1.9 mm/s off, most of all where the measured one is near zero.", "At Pd1, Pd2, Pd3, Al1 and Al2, a coarser mesh of k-points may change the gradient by up to a quarter, or by 0.04 × 10²¹ V/m² where it is small.", "Where the asymmetry is near 1, Vzz's sign and axis say little."]}, "run_times": {"this_property": ["Our DFT code, r²SCAN single point with electric field gradients (12 atoms, 1,040 k-points): 1.8 min on 4 vCPUs (Intel Xeon).", "Our DFT code, r²SCAN single point with electric field gradients on a coarser k-mesh as a check (12 atoms, 504 k-points): 38 s on 4 vCPUs (Intel Xeon).", "Our DFT code, r²SCAN single point (12 atoms, 504 k-points): 17 s on 16 vCPUs (AMD EPYC).", "Together these used 14 vCPU-minutes."]}}